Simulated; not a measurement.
{"material": "HfO2 with Al on 3.12% of the cation sites and P on 3.12% of the cation sites, stress-free", "series": ["HfO2 with 1 Al on cation sites and 1 X on cation sites, in a cell of 32 formula units, stress-free: the element X changes", "Fluorite oxides with 1 Al on cation sites and 1 P on cation sites, in a cell of 32 formula units, stress-free: the host changes", "HfO2 with 1 X on cation sites and 1 P on cation sites, in a cell of 32 formula units, stress-free: the element X changes", "HfO2 with n Al on cation sites and n P on cation sites, in a cell of 32 formula units, stress-free: the number n changes"], "method": "Plane-wave PAW DFT in our DFT code, with static nuclei, in a neutral periodic cell of 32 formula units, Hf30AlPO64. Structures were searched with the learned potential PET-MAD, which also proposed the steps, and relaxed on r²SCAN+rVV10's forces at the k-point (¼, ¼, ¼). Values in r²SCAN, PBEsol and LDA are each relaxed again in that functional, on its own lattice, and HSE06's are single points on the r²SCAN+rVV10 structures. Energies, gaps and charges are taken on four k-points that include Γ, after a search for lower electronic states, which also tries spin in the main method, and in the others if the gap is narrow. A gap is between the last filled and the first empty level there, a defect's included. The smooth cutoff is centred at 570 eV, or 510 eV in HSE06. The cell's edges are free and its angles held. The polar phase's long axis is a, its polar and spacer layers alternate along b, and its polar axis is c. Space groups are those of the pure oxides. The starting state was tested for a plateau by relaxing its atoms further, towards 0.001 eV/Å, and then its cell if they moved, and any fall of over 0.5 meV per formula unit was kept. The reversed states and any minimum on a route weren't tested so. The cations are in one fixed quasi-random arrangement. Coordinations are Hoppe's effective ones, with their weighted bond lengths. The dopants' and vacancies' sites aren't searched again in the reversed state, so it can differ in energy. Uniform reversal is a climbing elastic band on which the rows of anions along c are held in step, as is the ions' net shift along a and b. The atoms are otherwise free. A barrier is its top over the starting state. That top wasn't tested for a second unstable direction, so a lower way may lie beside it. The polarisation is half the charge that a reversal moves along c, by Berry phases. Those phases, and the images' and the reversed state's energies, are at (¼, ¼, ¼). The steepest slope is the field along c at which the band's own path would run downhill throughout. Nothing is relaxed in a field, so it only estimates the intrinsic coercive field. Real films switch by nuclei and moving walls, at lower fields. The free path holds no atoms, and its barrier depends on the cell's size. It was searched with PET-MAD, on which its way between the saddles rests. The other methods have only the saddle that is highest in the main one.", "known_errors": ["The checks against measurements give mean differences, for r²SCAN+rVV10 unless another method is named. Our marks were set beforehand. A value's is in brackets, and changes between compositions or stresses have to be within 50% of their size, with 80% going the right way.", "The polarisation by the tetragonal route, against spontaneous ones inferred from Y-doped HfO2 films: 12% off on 3 values (mark 20%). This met our marks.", "That polarisation, against √3 times the remanent one of (111) HfO2 films with Ce, Y or Zr: 2.1 times as large on 5 values (mark 20%); the changes are 46% off; 2 of 2 go the right way. This missed our marks. A remanent value counts only the part of a film that is polar and switches.", "The steepest slope of a uniform reversal's energy against its polarisation, on the route where it's least, against the coercive fields along c of (111) HfO2 films with Ce, Y or Zr: 7.7 times as large on 5 values (mark 50%). This missed our marks. Films switch by nuclei and moving walls.", "Barriers have no measured values. Other dopants weren't checked, nor the effects of vacancies or strain.", "VASP's r²SCAN+rVV10 differs by 4% on 22 barriers (of 74 meV per formula unit on average).", "In undoped crystals, on 24 barriers (of 106 meV per formula unit on average), the differences from the RPA are 5% for r²SCAN+rVV10, 7% for r²SCAN, 5% for PBEsol, 9% for LDA and 12% for HSE06.", "The free path is searched twice, the second time harder, and the lower sound one is kept. ", "Our DFT code warns that the Berry phases' mesh is coarse, but 2×2×4 k-points changed 15 polarisations by 0.3% at most.", "Another quasi-random arrangement of the dopants changed 48 uniform barriers by 11% on average, and 37 meV per formula unit at most."], "doubts": ["Some of these results are doubtful; see the notes after them."], "starting_state": {"r²SCAN+rVV10": {"a_b_c_A": [5.244, 5.01, 5.041], "volume_per_cation_site_A3": 33.11, "by_element": {"Al": {"coordination": 5.0, "bond_A": 1.937, "bader_charge_e": 2.59}, "Hf": {"coordination": 6.5, "bond_A": 2.121, "bader_charge_e": 2.73}, "P": {"coordination": 4.0, "bond_A": 1.57, "bader_charge_e": 3.83}, "O": {"coordination": 3.1, "bond_A": 2.078, "bader_charge_e": -1.38}}, "mean_anion_shifts_from_fluorite_A": {"tetragonal_along_a": 0.371, "polar_along_c": 0.242, "antipolar_along_c": 0.287}}, "gap_eV": {"r²SCAN+rVV10": 4.79, "HSE06": 5.95}}, "uniform_reversal": {"by the tetragonal structure": {"motion": "The threefold oxygens go back through their fluorite sites, and the same layers end polar.", "polarisation_uC_per_cm2": {"r²SCAN+rVV10": 44.8, "r²SCAN": 42.2, "PBEsol": 45.3, "LDA": 49.0}, "no_field": "In r²SCAN+rVV10, r²SCAN, PBEsol and LDA the band takes another way, or is too irregular for one.", "r²SCAN+rVV10": {"tetragonal_minimum": "a distorted one, in which only 47% of the Hf and Zr that could have eight bonds keep them", "anions'_mean_travel_against_the_cations_A": 0.479, "effective_charge_of_an_anion_over_that_travel_e": -1.93, "images": {"charge_switched_uC_per_cm2": [0.0, 2.3, 5.5, 10.9, 20.9, 28.7, 35.9, 42.8, 48.7, 55.9, 63.7, 70.8, 78.0, 84.1, 89.7], "largest_force_left_eV_per_A": 0.08}}, "top": {"r²SCAN+rVV10": {"a_b_c_A": [5.244, 5.017, 5.045], "volume_per_cation_site_A3": 33.18, "by_element": {"Al": {"coordination": 5.0, "bond_A": 1.937, "bader_charge_e": 2.59}, "Hf": {"coordination": 6.5, "bond_A": 2.12, "bader_charge_e": 2.73}, "P": {"coordination": 3.0, "bond_A": 1.53, "bader_charge_e": 3.63}, "O": {"coordination": 3.2, "bond_A": 2.085, "bader_charge_e": -1.38}}, "mean_anion_shifts_from_fluorite_A": {"tetragonal_along_a": 0.365, "polar_along_c": 0.217, "antipolar_along_c": 0.266}}, "gap_eV": {"r²SCAN+rVV10": 4.35, "HSE06": 5.48}}}, "with the layers changing roles": {"motion": "The spacer layers turn polar as the polar ones turn into spacers. Halfway is the Pbcn structure, or the tetragonal one where the antipolar shift vanishes.", "HSE06_along_the_band": {"about": "The r²SCAN+rVV10 top is image 4, where the start is 0. HSE06 was run on each inner image whose r²SCAN+rVV10 energy over the start is positive and exceeds 80% of HSE06's at that top, and its highest counts as its top. Its own path wasn't relaxed."}, "another_way": "In r²SCAN+rVV10 this band keeps an antipolar shift halfway, as the Pbcn structure does. A second band to the same state, begun by the tetragonal structure, has a barrier of 36.4 meV per formula unit. So this route's other values aren't for the lowest way to that state. It's also under the other routes' barriers to reversal.", "polarisation_uC_per_cm2": {"r²SCAN+rVV10": 44.5, "r²SCAN": 41.3, "PBEsol": 45.1, "LDA": 48.4}, "steepest_slope_as_a_field_there_and_back_MV_per_cm": {"r²SCAN": [13.8, 19.2], "LDA": [13.9, 15.2]}, "no_field": "In r²SCAN+rVV10 and PBEsol the band takes another way, or is too irregular for one.", "antipolar_shift_near_halfway_A": {"r²SCAN+rVV10": 0.38, "r²SCAN": 0.38, "PBEsol": 0.38, "LDA": 0.35}, "r²SCAN+rVV10": {"anions'_mean_travel_against_the_cations_A": 0.476, "effective_charge_of_an_anion_over_that_travel_e": -1.93, "images": {"charge_switched_uC_per_cm2": [0.0, 9.0, 19.6, 30.8, 40.6, 40.9, 43.3, 53.3, 62.0, 71.8, 80.5, 88.9], "largest_force_left_eV_per_A": 0.07}}, "top": {"r²SCAN+rVV10": {"a_b_c_A": [5.612, 4.917, 5.149], "volume_per_cation_site_A3": 35.52, "by_element": {"Al": {"coordination": 5.7, "bond_A": 1.943, "bader_charge_e": 2.6}, "Hf": {"coordination": 5.7, "bond_A": 2.077, "bader_charge_e": 2.73}, "P": {"coordination": 4.0, "bond_A": 1.58, "bader_charge_e": 3.8}, "O": {"coordination": 2.8, "bond_A": 2.038, "bader_charge_e": -1.38}}, "mean_anion_shifts_from_fluorite_A": {"tetragonal_along_a": 0.561, "polar_along_c": 0.027, "antipolar_along_c": 0.375}}, "gap_eV": {"r²SCAN+rVV10": 4.85, "HSE06": 5.98}}}, "across the cation planes": {"motion": "The threefold oxygens go on through a plane of cations, by the Pbcm structure. That moves charge the opposite way to the other two routes.", "polarisation_uC_per_cm2": {"r²SCAN+rVV10": 77.3, "r²SCAN": 79.1, "PBEsol": 76.8, "LDA": 75.7}, "steepest_slope_as_a_field_there_and_back_MV_per_cm": {"r²SCAN+rVV10": [33.9, 34.8], "r²SCAN": [34.8, 35.7], "PBEsol": [32.0, 33.6], "LDA": [32.0, 30.8]}, "r²SCAN+rVV10": {"anions'_mean_travel_against_the_cations_A": 0.775, "effective_charge_of_an_anion_over_that_travel_e": -2.06, "images": {"charge_switched_uC_per_cm2": [0.0, 7.7, 19.3, 31.4, 52.3, 76.6, 96.7, 118.6, 133.5, 146.1, 154.5], "largest_force_left_eV_per_A": 0.05}}, "top": {"r²SCAN+rVV10": {"a_b_c_A": [5.236, 4.948, 4.983], "volume_per_cation_site_A3": 32.27, "by_element": {"Al": {"coordination": 4.6, "bond_A": 1.903, "bader_charge_e": 2.59}, "Hf": {"coordination": 6.1, "bond_A": 2.112, "bader_charge_e": 2.72}, "P": {"coordination": 3.9, "bond_A": 1.56, "bader_charge_e": 3.85}, "O": {"coordination": 2.9, "bond_A": 2.058, "bader_charge_e": -1.37}}, "mean_anion_shifts_from_fluorite_A": {"tetragonal_along_a": 0.353, "polar_along_c": 0.621, "antipolar_along_c": 0.613}}, "gap_eV": {"r²SCAN+rVV10": 4.41, "HSE06": 5.5}}}}, "easiest_uniform_route": {"r²SCAN+rVV10": "with the layers changing roles", "r²SCAN": "with the layers changing roles", "note": "r²SCAN+rVV10 counts the second band with the layers changing roles. The other methods have only the first bands."}, "r²SCAN+rVV10_structure_at_the_top_by_the_tetragonal_structure": {"cell_A": [[10.488, 0.0, 0.0], [0.0, 10.034, 0.0], [0.0, 0.0, 10.089]], "fractional_positions": {"Al": "0.0214 0.9985 0.0121", "Hf": "0.0134 0.0116 0.4974; 0.9886 0.2484 0.2444; 0.9822 0.2428 0.7571; 0.0242 0.5154 0.0155; 0.0024 0.5177 0.5015; 0.9870 0.7477 0.2465; 0.9825 0.7518 0.7594; 0.2326 0.0131 0.2472; 0.2270 0.9977 0.7595; 0.2561 0.2414 0.9953; 0.2646 0.2263 0.5144; 0.2263 0.5083 0.7451; 0.2631 0.7386 0.9968; 0.2507 0.7411 0.4904; 0.5076 0.0081 0.9972; 0.5123 0.0027 0.4938; 0.4947 0.2425 0.2486; 0.4816 0.2434 0.7552; 0.5171 0.5134 0.9918; 0.5258 0.5043 0.5065; 0.4846 0.7478 0.2364; 0.4774 0.7410 0.7382; 0.7405 0.0126 0.2427; 0.7290 0.0134 0.7496; 0.7690 0.2463 0.9987; 0.7700 0.2422 0.4993; 0.7330 0.5127 0.2475; 0.7394 0.5144 0.7544; 0.7663 0.7525 0.9990; 0.7628 0.7522 0.5022", "P": "0.2694 0.4482 0.3101", "O": "0.1445 0.1586 0.1365; 0.1180 0.1525 0.3837; 0.1368 0.1404 0.6378; 0.1009 0.1338 0.8901; 0.0885 0.4209 0.1933; 0.1850 0.4080 0.4282; 0.0702 0.4035 0.6669; 0.1824 0.4089 0.9245; 0.1237 0.6710 0.1158; 0.0977 0.6535 0.3851; 0.1333 0.6441 0.6249; 0.1157 0.6400 0.8712; 0.0670 0.9229 0.1762; 0.1811 0.9139 0.4209; 0.0679 0.9060 0.6688; 0.1739 0.9057 0.9291; 0.3890 0.1231 0.1245; 0.3688 0.1096 0.3764; 0.3883 0.1055 0.6253; 0.3555 0.1111 0.8740; 0.3178 0.3588 0.1993; 0.4114 0.3605 0.4181; 0.3193 0.3403 0.6827; 0.4312 0.3407 0.9400; 0.4014 0.6294 0.0996; 0.3254 0.5871 0.3306; 0.3809 0.6070 0.5975; 0.3667 0.6046 0.8565; 0.3242 0.8575 0.1625; 0.4248 0.8320 0.4169; 0.3133 0.8411 0.6662; 0.4261 0.8512 0.9062; 0.6409 0.1485 0.1261; 0.6152 0.1449 0.3756; 0.6340 0.1471 0.6244; 0.6045 0.1428 0.8777; 0.5687 0.4115 0.1749; 0.6784 0.4023 0.4234; 0.5692 0.4108 0.6831; 0.6859 0.4132 0.9265; 0.6419 0.6470 0.1218; 0.5998 0.6380 0.3699; 0.6374 0.6414 0.6213; 0.6149 0.6511 0.8688; 0.5714 0.9116 0.1698; 0.6781 0.9096 0.4169; 0.5690 0.9038 0.6644; 0.6776 0.9139 0.9250; 0.8982 0.1067 0.1082; 0.8682 0.1117 0.3667; 0.8871 0.1103 0.6199; 0.8470 0.1280 0.8596; 0.8265 0.3465 0.1740; 0.9332 0.3473 0.4214; 0.8213 0.3510 0.6694; 0.9359 0.3528 0.9272; 0.8854 0.6062 0.1332; 0.8525 0.6118 0.3825; 0.8862 0.6148 0.6328; 0.8659 0.6177 0.8820; 0.8194 0.8449 0.1759; 0.9269 0.8503 0.4260; 0.8172 0.8477 0.6776; 0.9320 0.8624 0.9294"}}, "notes_on_the_results": {"doubts": ["Of two searches for the stress-free polar phase, before any neutral vacancy was added, the less distorted cell was kept, which lay 8% of the way to another phase or variant. The other, at 29%, was 9 meV per formula unit lower in r²SCAN+rVV10."]}, "run_times": ["tighter r²SCAN+rVV10 relaxations of the phases in our DFT code, 15 runs (96 atoms): 72 to 140 s each on 8 vCPUs (AMD EPYC 9755).", "one route's r²SCAN+rVV10 relaxations and elastic bands in our DFT code, with starts and steps from PET-MAD, 5 runs (96 atoms): 1,138 to 3,727 s each on 8 vCPUs (AMD EPYC 9755).", "a search for paths with PET-MAD, and its r²SCAN+rVV10 saddles in our DFT code, 2 runs (96 atoms): 1,291 to 2,613 s each on 16 vCPUs (AMD EPYC 9755, Intel Xeon 6975P-C).", "r²SCAN+rVV10 single points in our DFT code, with a search for lower electronic states and Bader charges (96 atoms): 2,769 s on 8 vCPUs (AMD EPYC 9755).", "the phases, bands and saddle relaxed again in r²SCAN, in our DFT code, with steps from PET-MAD (96 atoms): 3,740 s on 8 vCPUs (AMD EPYC 9755).", "tighter r²SCAN relaxations of the phases in our DFT code (96 atoms): 331 s on 8 vCPUs (AMD EPYC 9755).", "r²SCAN single points in our DFT code, with a search for lower electronic states (96 atoms): 1,298 s on 8 vCPUs (AMD EPYC 9755).", "the phases, bands and saddle relaxed again in PBEsol, in our DFT code, with steps from PET-MAD (96 atoms): 2,161 s on 8 vCPUs (AMD EPYC 9755).", "tighter PBEsol relaxations of the phases in our DFT code (96 atoms): 378 s on 8 vCPUs (AMD EPYC 9755).", "PBEsol single points in our DFT code, with a search for lower electronic states (96 atoms): 225 s on 8 vCPUs (AMD EPYC 9755).", "the phases, bands and saddle relaxed again in LDA, in our DFT code, with steps from PET-MAD (96 atoms): 2,850 s on 8 vCPUs (AMD EPYC 9755).", "tighter LDA relaxations of the phases in our DFT code (96 atoms): 260 s on 8 vCPUs (AMD EPYC 9755).", "LDA single points in our DFT code, with a search for lower electronic states (96 atoms): 195 s on 8 vCPUs (AMD EPYC 9755).", "HSE06 single points in our DFT code, with a search for lower electronic states, 2 runs (96 atoms): 82 to 87 s each on one H100.", "r²SCAN+rVV10 single points in our DFT code, with a search for lower electronic states and Berry phases (96 atoms): 2,724 s on 8 vCPUs (AMD EPYC 9755).", "r²SCAN single points in our DFT code, with a search for lower electronic states and Berry phases (96 atoms): 3,447 s on 8 vCPUs (Intel Xeon 6975P-C).", "PBEsol single points in our DFT code, with a search for lower electronic states and Berry phases (96 atoms): 674 s on 8 vCPUs (AMD EPYC 9755).", "LDA single points in our DFT code, with a search for lower electronic states and Berry phases (96 atoms): 844 s on 8 vCPUs (AMD EPYC 9755).", "r²SCAN+rVV10 single points in our DFT code, with a search for lower electronic states, 3 runs (96 atoms): 284 to 422 s each on 8 vCPUs (AMD EPYC 9755)."]}